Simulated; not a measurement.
{"formula": "CaCoP2O7", "space_group": "P-1", "property": "relaxed structure and formation energy", "method": {"name": "r²SCAN+U (U = 2.3 eV on Co)", "program": "dft", "known_error": "On oxides and halides with a U in our tests, it missed measured formation enthalpies by 0.03 eV per atom and volumes by 1% on average. Its competing phases and elements may have used any of our builds. Put on one zero, their energies agreed within 0.13 meV per atom in nine of ten, but about one magnetic run in fifty ended in another state."}, "notes": ["The hull is built from a list of measured and predicted phases of these elements, in the same method. Most of those were relaxed by a learned potential and then loosely by DFT, which in a few left the potential's cell as it was.", "The energies of the metals with a U, and of O₂, F₂ and Cl₂, each have a shift that is fitted to measured formation enthalpies.", "A label such as P1 counts that element's sites, in the structure's order.", "The formation energy is relative to fcc Ca, Co's fitted energy, black P (measured enthalpies usually start from red P or else from white P, which lies higher) and O₂'s fitted energy.", "Its gap is called direct or indirect in the zone of the magnetic cell, which is twice as large as the crystal's primitive cell and folds its bands.", "In our tests on oxides, the gap in r²SCAN with a U missed measured ones by 0.5 eV on average, and was about as often too wide as too narrow.", "r²SCAN+U can choose the wrong magnetic order, or give one to a crystal that really has none."], "caution": "Some of these results are doubtful; see the notes after them.", "structure": {"cell": {"a": 6.563, "b": 6.543, "c": 6.462, "alpha": 96.83, "beta": 87.56, "gamma": 114.02}, "sites": [["Ca", "2i", 0.1918, 0.2366, 0.3696], ["Co", "2i", 0.2249, 0.6, 0.8506], ["P", "2i", 0.2544, 0.7333, 0.3585], ["P", "2i", 0.3251, 0.1382, 0.8729], ["O", "2i", 0.1325, 0.5525, 0.1779], ["O", "2i", 0.1382, 0.882, 0.4385], ["O", "2i", 0.1509, 0.8992, 0.8788], ["O", "2i", 0.2565, 0.2929, 0.7642], ["O", "2i", 0.3028, 0.6132, 0.5267], ["O", "2i", 0.4329, 0.2487, 0.0856], ["O", "2i", 0.482, 0.8992, 0.2699]], "relaxed_in": "r²SCAN+U (U = 2.3 eV on Co)", "before_relaxation": {"source": "a calculated one from the Materials Project", "space_group": "P-1", "cell": {"a": 6.35, "b": 6.586, "c": 7.012, "alpha": 96.2, "beta": 90.18, "gamma": 112.18}, "sites": [["Ca", "2i", 0.2037, 0.2341, 0.3821], ["Co", "2i", 0.2563, 0.6338, 0.8057], ["P", "2i", 0.2547, 0.7223, 0.3696], ["P", "2i", 0.3361, 0.1594, 0.8772], ["O", "2i", 0.0867, 0.5061, 0.2587], ["O", "2i", 0.1479, 0.8823, 0.4482], ["O", "2i", 0.1717, 0.9171, 0.8561], ["O", "2i", 0.2608, 0.3104, 0.7686], ["O", "2i", 0.3816, 0.6556, 0.5258], ["O", "2i", 0.4154, 0.2522, 0.0885], ["O", "2i", 0.4332, 0.8502, 0.2215]]}}, "values": {"formation_energy_eV_per_atom": -2.619, "energy_above_hull_meV_per_atom": 5, "band_gap_eV": 3.79, "gap_is_direct": true, "least_direct_gap_eV": 3.79, "density_g_per_cm3": 3.6, "volume_Å3_per_atom": 11.44, "magnetic_order": "antiferromagnetic", "kind_of_order_is_decided_in_this_method": true, "net_moment_μB_per_formula_unit": 0.0, "dimensions_of_bonding": 3, "is_polar": false, "nearest_neighbours_Å": {"P–O": 1.5, "Co–O": 2.09, "Ca–O": 2.3}, "neighbours": {"Ca": "8 O (7 at 2.30 to 2.69 and 1 at 3.13 Å) [2 more O at 3.45 to 3.55 Å]", "Co": "6 O at 2.09 to 2.20 Å [CoO₆ octahedron, angles 77 to 100°]", "P1 and P2": "4 O at 1.50 to 1.62 Å", "O1": "1 P at 1.54 Å, 2 Co at 2.15 and 2.20 Å and 1 Ca at 2.69 Å", "O2": "1 P at 1.50 Å and 2 Ca at 2.30 and 2.34 Å", "O3, O4 and O6": "1 P at 1.51 to 1.53 Å, 1 Co at 2.09 to 2.19 Å (P–O–Co 124 to 136°) and 1 Ca at 2.36 to 2.60 Å", "O5": "1 P at 1.53 Å, 1 Co at 2.14 Å and 2 Ca at 2.37 and 3.13 Å", "O7": "2 P at 1.58 and 1.62 Å (133° apart)"}, "shortest_distances_of_other_pairs_Å": {"Ca–P": 3.11, "Co–Co": 3.34, "Ca–Co": 3.64, "Ca–Ca": 3.65}, "lowest_mixture_of_other_formulas": [{"formula": "CaCo3(P2O7)2", "space_group": "P2_1/c", "share_of_atoms": 0.667, "formation_energy_eV_per_atom": -2.379, "structure_is_from": "the Materials Project"}, {"formula": "Ca2P2O7", "space_group": "P4_1", "share_of_atoms": 0.333, "formation_energy_eV_per_atom": -3.098}], "energy_above_that_mixture_meV_per_atom": 0}, "measured": ["Measured: volume 11.65 Å³/atom (diffraction)."], "notes_on_the_results": {"notes": ["DFT reaches this structure both by itself and after a learned potential has taken the relaxation's first steps. No distortion of lower symmetry was looked for, except any that an order of spins or orbitals brings, so the crystal may be unstable against one.", "The crystal's relaxation moved far from the starting structure.", "Through its 8 O, Ca shares edges with 2 Ca, 3 Co and 1 P, and corners with 1 Co and 6 P. Through its 6 O, Co shares edges with 3 Ca and 1 Co, and corners with 1 Ca and 6 P. Through its 4 O, P1 shares an edge with 1 Ca, and corners with 3 Ca, 3 Co and 1 P (P–O–P 133°). Through its 4 O, P2 shares corners with 3 Ca, 3 Co and 1 P (P–O–P 133°).", "The crystal lies 5 meV per atom above another structure of this formula, one built by analogy with a form of CaCuP₂O₇, in space group P2_1/c. That structure has a formation energy of −2.624 eV per atom and 12.0 Å³ per atom, and is listed with 44 atoms in its primitive cell. On its own mesh of k-points, that structure's gap is 3.9 eV in r²SCAN+U (a full calculation may find another magnetic order, and a gap that differs by about 1 eV).", "Occupations of the d shells' natural orbitals, out of 1 for each spin, with U = 2.3 eV on Co: Co, majority 1.00 × 4, 0.99 and minority 1.00 × 2, 0.10, 0.09, 0.03.", "The electrons with a U may settle in several states, and this is the lowest that a search found in this cell."]}, "run_times": {"relaxation_and_ground_state": ["The learned potential PET-OMat, first guess at the structure, which DFT may not use (22 atoms): 16 s on 4 vCPUs (AMD EPYC).", "r²SCAN+U single point, 40 runs (spin-polarised): from 9 s (22 atoms, 48 k-points, light settings) to 74 s (44 atoms, 90 k-points) on 16 vCPUs, summing to 15 min.", "r²SCAN+U single point (22 atoms, 48 k-points, light settings): 14 s on 4 vCPUs (AMD EPYC).", "r²SCAN+U search for the lowest filling of the orbitals, 2 runs (22 atoms, spin-polarised, light settings): 2.2 min (8 k-points) and 2.5 min (12 k-points) on 4 vCPUs (AMD EPYC).", "r²SCAN+U search for the lowest filling of the orbitals (44 atoms, 8 k-points, spin-polarised, light settings): 30 s on 16 vCPUs (AMD EPYC).", "r²SCAN+U relaxation, 6 runs (spin-polarised): from 18 s (22 atoms, 3×3×3 k-mesh, 6 steps) to 3.2 min (44 atoms, 24 k-points, 16 steps) on 16 vCPUs (AMD EPYC), summing to 6.9 min.", "r²SCAN+U single point with band energies, 2 runs (44 atoms, 90 k-points, spin-polarised): 73 s (bands at 45 k-points) and 95 s (bands at 90 k-points) on 16 vCPUs (AMD EPYC).", "Together these used 7.0 vCPU-hours."]}}